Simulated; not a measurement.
{"formula": "Na3TmBr6", "space_group": "C2", "property": "refractive index and optical absorption", "method": {"name": "r²SCAN+rVV10 by independent particles, moved to HSE06's gap, without excitons, local fields, phonons or spin–orbit coupling", "program": "our DFT code", "known_error": "We have no test with 4f electrons held in the core, and in our tests on 54 other crystals with direct gaps over 1.2 eV, it missed the refractive index measured below the gap by 3% on average."}, "notes": ["The 4f electrons of Tm are held in the core, so every transition from or to them is missing, and the real crystal can absorb light below these onsets.", "The onsets rest on HSE06's gap, which is too narrow in such halides, and leave out excitons, which lower a real edge and so take back part of that error. In our tests on five, that gap lay from 1.5 eV under the measured edge of absorption to 0.3 above it.", "Coordinates of k are in the reciprocal axes of the conventional cell.", "The remaining notes are on the crystal's structure and ground state.", "Tm is calculated as trivalent, with its 4f electrons held in the core, so their moment and levels are left out. Its PAW file is pslibrary's, regenerated with an added f projector that was set by agreement with VASP.", "Tm's empty 4f level may really lie below the conduction band, and narrow the gap.", "The gap in r²SCAN+rVV10 is usually too narrow, unless a real 4f level lies inside it."], "structure": {"cell": {"a": 7.202, "b": 12.339, "c": 7.102, "beta": 110.35}, "sites": [["Na", "2a", 0, 0, 0], ["Na", "2a", 0, 0.3316, 0], ["Na", "2b", 0, 0.4925, 0.5], ["Tm", "2a", 0, 0.6681, 0], ["Br", "4c", 0.2364, 0.5095, 0.241], ["Br", "4c", 0.232, 0.6649, 0.7627], ["Br", "4c", 0.2411, 0.8255, 0.2391]], "relaxed_in": "r²SCAN+rVV10", "starting_structure": "a guess, made by putting other elements into another crystal's structure, and relaxing or resizing it with learned potentials"}, "values": {"refractive_index_at_long_wavelengths": 1.74, "electronic_permittivity": 3.03, "refractive_index_at_589_nm": 1.77, "birefringence_at_long_wavelengths": 0.008, "birefringence_at_589_nm": 0.009, "abbe_number": 34, "onset_of_direct_absorption_at_1_per_μm_eV": 6.0, "onset_above_band_gap_eV": 0.19, "onset_of_direct_absorption_at_10_per_μm_eV": 6.17, "direct_absorption_at_589_nm_per_μm": 0, "efficiency_of_an_ideal_solar_cell_0.5_μm_thick_by_direct_absorption_percent": 0.0}, "ground_state": {"method": "r²SCAN+rVV10", "program": "our DFT code", "energy_above_hull_meV_per_atom": 4, "magnetic_order_without_4f_moments": "none"}, "notes_on_the_results": {"notes": ["Every transition is moved up by 0.75 eV, which makes the least direct gap 5.86 eV, as in HSE06. The band gap in HSE06 is 5.82 eV, and without phonons nothing is absorbed between the two.", "The transition across r²SCAN+rVV10's least direct gap, at the zone-boundary point k = (0, 1, 0), is forbidden or nearly so: its Kane energy 2|p|²/m is under 0.01 eV. The first transition at that point whose mean Kane energy is 1 eV or more lies 0.63 eV higher.", "Some polarisation reaches 1 per μm at 5.95 eV, and at 6.06 eV all of them do, a spread of 0.12 eV. The first polarisation lies at 48° from a and the last along b, 90° apart.", "Up to 13 eV, the mean ε₂, smoothed by 0.1 eV, has peaks of 5.3 at 6.7 eV, 4.7 at 9.4 eV and 4.1 at 11.1 eV.", "The remaining notes are on the crystal's structure and ground state.", "Only estimates put some other structures of this formula higher, so one may still be lower. They rest partly on a stored DFT result in VASP's r²SCAN+rVV10, shifted by a fit to the scale of our DFT code's r²SCAN+rVV10, and partly on structures that a learned potential relaxed, and DFT didn't."]}, "run_times": {"this_property": ["Our DFT code, HSE06 single point with band energies (10 atoms, 3×3×3 k-mesh, bands at 7 k-points): 1.7 min on 16 vCPUs (Intel Xeon).", "Our DFT code, r²SCAN+rVV10 single point with independent-particle optics (10 atoms, 4×4×4 k-mesh, 98 bands, k·p interpolation between the k-points): 2.2 min on 4 vCPUs (Intel Xeon).", "Our DFT code, r²SCAN+rVV10 single point with independent-particle optics (10 atoms, 4×4×4 k-mesh, 1 k-point for the optics, 34 empty bands): 77 s on 4 vCPUs (Intel Xeon).", "Together these used 41 vCPU-minutes."]}}